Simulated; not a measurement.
{"formula": "CdSiN2", "space_group": "Pna2_1", "property": "effective masses", "method": {"name": "r²SCAN without spin–orbit coupling or phonons, as the bare bands' conductivity masses, averaged over each edge's carriers at 300 K", "program": "The DFT code and BoltzTraP2 26.3.1", "known_error": "In our tests against HSE06 with spin–orbit coupling, r²SCAN's mean masses were 8% off for the electrons of 12 semiconductors and 13% off for the holes of nine, which were mostly too light."}, "notes": ["A carrier's mass is the harmonic mean over directions.", "The distance to the next band is the least at one k-point, among the states within 0.1 eV of the edge.", "Coordinates of k are in the reciprocal axes of the conventional cell.", "The remaining notes are on the crystal's structure and ground state.", "The gap in r²SCAN is typically 20 to 30% too narrow, by our tests."], "caution": "The crystal's structure or ground state is in some doubt; see the notes after the results.", "values": {"electron_mass_mₑ": 0.34, "electron_masses_by_direction_mₑ": {"along b": 0.3, "along c": 0.33, "along a": 0.39}, "electron_density_of_states_mass_mₑ": 0.33, "effective_density_of_conduction_states_at_300_K_per_cm3": 4.7e+18, "conduction_bottom_at": "Γ", "distance_to_the_next_conduction_band_eV": 2.45, "hole_mass_mₑ": 1.1, "hole_masses_by_direction_mₑ": {"along c": 0.55, "along b": 1.8, "along a": 2.5}, "hole_density_of_states_mass_mₑ": 2.3, "effective_density_of_valence_states_at_300_K_per_cm3": 8.8e+19, "valence_top_at": "zone-boundary point k = (0, 0.5, 0.5)", "distance_to_the_next_valence_band_eV": 0.0}, "structure": {"cell": {"a": 5.379, "b": 6.714, "c": 5.25}, "sites": [["Cd", "4a", 0.0756, 0.1241, 0], ["Si", "4a", 0.0628, 0.6248, 0.0036], ["N", "4a", 0.0375, 0.5801, 0.3303], ["N", "4a", 0.1244, 0.1696, 0.4274]], "relaxed_in": "r²SCAN", "starting_structure": "a calculated one from the Alexandria database"}, "ground_state": {"method": "r²SCAN", "program": "dft", "energy_above_hull_meV_per_atom": 17, "magnetic_order": "none"}, "notes_on_the_results": {"notes": ["Two bands meet at the valence top.", "The remaining notes are on the crystal's structure and ground state.", "Learned potentials relaxed some other structures of this formula and put them higher, and DFT didn't calculate them, so one may still be lower."]}, "run_times": {"this_property": ["r²SCAN single point with band energies, 2 runs (16 atoms, 54 k-points): 11 s (bands at 1 k-point) and 17 s (bands at 63 k-points) on 4 vCPUs (AMD EPYC).", "r²SCAN single point with band energies, 5 runs (16 atoms, 54 k-points): from 15 s to 19 s (both of those: bands at 251 k-points) on 16 vCPUs (AMD EPYC), summing to 83 s.", "BoltzTraP2, band interpolation and Boltzmann transport (16 atoms, 5 bands, 777 irreducible k-points): 29 s on 4 vCPUs (AMD EPYC).", "Together these used 26 vCPU-minutes."]}}